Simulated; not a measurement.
{"formula": "SrAu8Bi3", "space_group": "R3m", "property": "optical response and colour of a metal", "method": {"name": "r²SCAN", "program": "dft", "known_error": "In our tests on 21 metals, its reflectance near 633 nm missed the measured one by 4 percentage points in the median, but by 19 to 28 in copper, TiN and AuAl₂, and in an earlier test by 38 in VN."}, "notes": ["The spectrum is that of independent particles, without local fields or spin–orbit coupling. The free electrons' damping isn't calculated, but taken as 0.1 eV. The transitions between bands are smeared by 0.1 eV, and their lifetimes, which would smooth peaks and dips, are left out.", "A reflectance is a flat surface's at normal incidence, and the colour is that of its mirror reflection in daylight. They and ε are means over polarisations. The film is free-standing and has that mean ε, and the sunlight is AM1.5G. The sphere is far smaller than the wavelength, and a value for a range is a mean over photon energy.", "r²SCAN puts the filled d bands of Au too high, so any transitions from them begin too low, in a true metal by some tenths of an eV.", "The lowest plasmon is taken as the first energy at which ε₁ rises through zero with an ε₂ under 2, or under 5 if that zero is sharp. The strongest peak of energy loss can lie far higher. Over 8 eV ε₁ often grazes zero, so the plasmon can be many eV wide, and another zero could have counted. Its energy hasn't been tested against measurement."], "structure": {"cell": {"a": 5.697, "c": 28.08}, "sites": [["Sr", "3a", 0, 0, 0], ["Au", "3a", 0, 0, 0.1901], ["Au", "3a", 0, 0, 0.6885], ["Au", "9b", 0.1662, 0.8338, 0.273], ["Au", "9b", 0.1675, 0.8325, 0.7719], ["Bi", "3a", 0, 0, 0.3869], ["Bi", "3a", 0, 0, 0.5044], ["Bi", "3a", 0, 0, 0.8697]], "relaxed_in": "r²SCAN", "starting_structure": "a calculated one from the Alexandria database"}, "values": {"unscreened_plasma_energy_of_free_electrons_eV": 2.45, "least_unscreened_plasma_energy_over_polarisations_eV": 2.39, "polarisation_of_plasmon_and_onset": "none, as they are those of the mean ε", "lowest_plasmon_eV": 11.23, "interband_onset_eV": null, "reflectance_percent": {"450 nm": 58, "550 nm": 57, "633 nm": 62, "650 nm": 63}, "permittivity_at_633_nm": {"ε1": -4.0, "ε2": 29}, "interband_ε2": {"0.5 eV": 63, "0.75 eV": 47, "1 eV": 36, "1.25 eV": 35, "1.5 eV": 30, "2 eV": 27, "3 eV": 17, "5 eV": 6.4}, "plasmonic_quality_−ε1/ε2_at_633_nm": 0.14, "colour_CIELAB": {"L*": 81, "a*": 3, "b*": 0, "C*": 3}, "sunlight_absorbed_by_an_opaque_piece_percent": 40, "daylight_through_a_10_nm_film_percent": 18, "width_of_hyperbolic_range_eV": 0.0, "absorption_of_a_small_sphere_in_water_um2_per_um3": {"400 to 700 nm": 12, "700 to 1350 nm": 3.5}, "mean_interband_ε2_from_800_to_2500_nm": 41}, "ground_state": {"method": "r²SCAN", "program": "dft", "energy_above_hull_meV_per_atom": 37, "magnetic_order": "none"}, "notes_on_the_results": {"notes": ["The free electrons' plasma energy is 2.45 eV (2.4 across c and 2.6 along c). The mean ε₁ first rises through zero at 0.22 eV, but with an ε₂ of 68 that is too damped to count as a plasmon. The lowest zero that is sharp, or has little loss, is the plasmon at 11.23 eV.", "Up to 8 eV, the mean ε₂ of the transitions between bands has local peaks of 63 at 0.5 eV and 40 at 1.7 eV. It is already over 1 at 0.3 eV, the lowest energy that is looked at, so no onset is given. A clear window, in which it stays under 1 just above the plasmon, is looked for only where the plasmon lies under 5 eV.", "The absorption of a small sphere of it in water has no strong, clear peak between 0.5 and 5 eV, but rises to 83 μm² per μm³ by 5 eV. The sphere's plasmon needs ε₁ near −3.5 and a small ε₂.", "From 0.58 eV to 0.79 eV, ε₁ is negative for one polarisation and positive for another, and that is the widest of several such stretches. But to count as hyperbolic it has to be larger in size than ε₂ in both, and no such range is 0.05 eV wide. Within that stretch it comes nearest at 0.68 eV, where ε is 20 + 59i across c and −6.6 + 50i along c."]}, "run_times": {"this_property": ["r²SCAN single point with independent-particle optics (12 atoms, 256 k-points, 186 bands, k·p interpolation between the k-points): 2.5 min on 4 vCPUs (Intel Xeon)."]}}